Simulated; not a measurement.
{"formula": "Bi2TiO5", "space_group": "C2/c", "property": "electric field gradients and quadrupole couplings", "method": {"name": "r²SCAN", "program": "dft", "known_error": "In our tests on 74 crystals, 83 quadrupole couplings of various elements lay typically 10% from the measured ones, and within 25% four times in five, though small ones can be far off."}, "notes": ["The gradients are for atoms at rest. Vzz is the tensor's principal value of largest size. A coupling is the size of eQVzz/h, for the isotope's tabulated quadrupole moment Q (Stone, IAEA, INDC(NDS)-0833, 2021, and for Bi arXiv:2503.19488). A site's number counts its element's sites in the structure's order. The gradients are calculated with harder PAW data than usual, which can change the gradients at elements other than Bi by about a tenth.", "Spin–orbit coupling is left out, which can move the gradients at and beside Bi. In our tests it moved some heavy elements' by next to nothing, and Bi's in Bi₂Se₃ by over half.", "The remaining notes are on the crystal's structure and ground state.", "With spin–orbit coupling a gap in r²SCAN is usually too narrow, so it needn't be nearer the real one than the gap without."], "caution": "Some of these results are doubtful; see the notes after them.", "structure": {"cell": {"a": 15.496, "b": 7.075, "c": 11.211, "beta": 122.57}, "sites": [["Bi", "8f", 0.0436, 0.2432, 0.4905], ["Bi", "8f", 0.1399, 0.1186, 0.845], ["Ti", "8f", 0.1855, 0.4034, 0.3132], ["O", "8f", 0.0255, 0.0943, 0.9123], ["O", "8f", 0.0891, 0.5156, 0.1498], ["O", "8f", 0.1258, 0.188, 0.3228], ["O", "8f", 0.1924, 0.1357, 0.6713], ["O", "8f", 0.2101, 0.4428, 0.9583]], "relaxed_in": "r²SCAN", "starting_structure": "a calculated one from the Alexandria database"}, "values": {"sites": {"Bi1": {"Vzz_1e21_V_per_m2": -35.1, "asymmetry": 0.21, "Vzz_axis": "at 26° to its shortest bond (to O)", "isotope": "209Bi", "quadrupole_coupling_size_MHz": 358, "highest_NQR_line_MHz": 59.4}, "Bi2": {"Vzz_1e21_V_per_m2": -18.7, "asymmetry": 0.48, "Vzz_axis": "at 30° to its shortest bond (to O)", "isotope": "209Bi", "quadrupole_coupling_size_MHz": 191, "highest_NQR_line_MHz": 31.3}, "Ti": {"Vzz_1e21_V_per_m2": -2.04, "asymmetry": 0.48, "isotope": "49Ti", "quadrupole_coupling_size_MHz": 12.2, "highest_NQR_line_MHz": 2.55}, "O1": {"Vzz_1e21_V_per_m2": 6.38, "asymmetry": 0.19, "isotope": "17O", "quadrupole_coupling_size_MHz": 3.95, "highest_NQR_line_MHz": 1.18}, "O2": {"Vzz_1e21_V_per_m2": 2.82, "asymmetry": 0.7, "isotope": "17O", "quadrupole_coupling_size_MHz": 1.74, "highest_NQR_line_MHz": 0.485}, "O3": {"Vzz_1e21_V_per_m2": 3.9, "asymmetry": 0.5, "isotope": "17O", "quadrupole_coupling_size_MHz": 2.41, "highest_NQR_line_MHz": 0.694}, "O4": {"Vzz_1e21_V_per_m2": 4.01, "asymmetry": 0.99, "isotope": "17O", "quadrupole_coupling_size_MHz": 2.49, "highest_NQR_line_MHz": 0.658}, "O5": {"Vzz_1e21_V_per_m2": 3.55, "asymmetry": 0.12, "isotope": "17O", "quadrupole_coupling_size_MHz": 2.2, "highest_NQR_line_MHz": 0.657}}}, "ground_state": {"method": "r²SCAN", "program": "dft", "energy_above_hull_meV_per_atom": 62, "magnetic_order": "none"}, "notes_on_the_results": {"notes": ["By Löwdin's projections, Bi1's p orbital along the axis of Vzz holds 0.59 electrons, and the two across it 0.50 each on average; Bi2's p orbital along the axis of Vzz holds 0.55 electrons, and the two across it 0.51 each on average. These counts move charge from anions to cations, so they compare only between sites with like neighbours, and to about 0.03 electron. In our tests an imbalance of under 0.2 electron followed the gradient poorly.", "Where the asymmetry is near 1, Vzz's sign and axis say little.", "The remaining notes are on the crystal's structure and ground state.", "Another structure of this formula, one from the Materials Project in space group Cmc2_1, lies 49 meV per atom below the crystal.", "The ground state's band edges weren't searched for again with spin–orbit coupling, so its gap with that may be too wide.", "Without spin–orbit coupling, a wide gap in r²SCAN of an oxide of Bi is typically within about 10% of the measured edge of absorption."]}, "run_times": {"this_property": ["r²SCAN single point with electric field gradients (32 atoms, 100 k-points, 800 eV cutoff): 46 s on 16 vCPUs (AMD EPYC).", "r²SCAN single point (32 atoms, 100 k-points): 26 s on 16 vCPUs (AMD EPYC).", "Together these used 19 vCPU-minutes."]}}